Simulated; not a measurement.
{"series": "Hf0.5Zr0.5O2 with 1 X on cation sites and 1 anion vacancy, in a cell of 32 formula units, as a (001) film at -3% strain", "what_changes": "the element X", "about": "These values are gathered from the members' own records, and the series may have further members that aren't given here. A pair of members is compared in the methods that have both. The methods disagree on it if two put it in opposite orders, each by more than any stated margin, and it's otherwise too close to tell if one is within that margin. Signs are counted likewise. A percentage is null where the mean size is within the margin. Agreement between methods doesn't show that they're right.", "quantities": [{"quantity": "the monoclinic (P2₁/c) phase's energy over that of the polar phase in the film's named orientation, in meV per formula unit", "methods_and_checks": ["DFT, from structures that the learned potential PET-MAD proposed. Each semilocal functional has its own relaxations, and any other method is a single point on those of r²SCAN+rVV10. A film is a bulk cell, strained from its own composition's stress-free polar phase. This phase takes its lowest orientation on that plane in r²SCAN+rVV10, while the polar one that it's set against isn't turned. The other methods mostly keep that orientation, which needn't be their lowest. The nearest checks against measurements follow, for r²SCAN+rVV10. The tetragonal phase's energy over the monoclinic's at 0 K, against the heats of that change in hot HfO2 and ZrO2: 28% too high on 2 values (mark 30%); the change is 98% off. This missed our marks. Whether the dopants with which one lab found a high remanent polarisation (Y, La, Sr, Ba, Nd, Sm and Er) favour polar over monoclinic HfO2, at 6.25%, more than those with a low one (Al, Ga, In, Mg, Co and Ni): 42 of 42 pairs go the right way. This met our marks. The order within either group wasn't tested. Which way HfO2's phases move with more Y, Sr, Ba, Mg or Ce, against experiment: 5 of 6 go the right way. This met our marks. The wrong one is Mg's."], "members": [{"member": "Sr", "r²SCAN+rVV10": -15.9, "r²SCAN": -31.2, "PBEsol": -30.0, "LDA": -16.6, "HSE06": -37.4}, {"member": "Mg", "r²SCAN+rVV10": -27.0, "r²SCAN": -42.5, "PBEsol": -41.4, "LDA": -28.1, "HSE06": -49.0}, {"member": "Ca", "r²SCAN+rVV10": -20.5, "r²SCAN": -36.2, "PBEsol": -35.1, "LDA": -21.6, "HSE06": -42.4}, {"member": "Ba", "r²SCAN+rVV10": -16.2, "r²SCAN": -30.8, "PBEsol": -29.7, "LDA": -17.0, "HSE06": -36.7}], "agreement": {"margin": 2.0, "all methods": {"on_each_member's_sign": {"agree": 4, "disagree": 0}, "on_each_pair's_order": {"agree": 5, "disagree": 0, "too_close_to_tell": 1}}, "r²SCAN against r²SCAN+rVV10": {"on_each_member's_sign": {"agree": 4, "disagree": 0}, "on_each_pair's_order": {"agree": 5, "disagree": 0, "too_close_to_tell": 1}, "mean_difference": -15.3, "mean_absolute_difference_as_percent_of_the_mean_size": 76.8, "mean_absolute_difference_in_changes_between_members_as_percent_of_their_mean_size": 9.3}, "PBEsol against r²SCAN+rVV10": {"on_each_member's_sign": {"agree": 4, "disagree": 0}, "on_each_pair's_order": {"agree": 5, "disagree": 0, "too_close_to_tell": 1}, "mean_difference": -14.2, "mean_absolute_difference_as_percent_of_the_mean_size": 71.1, "mean_absolute_difference_in_changes_between_members_as_percent_of_their_mean_size": 9.6}, "LDA against r²SCAN+rVV10": {"on_each_member's_sign": {"agree": 4, "disagree": 0}, "on_each_pair's_order": {"agree": 5, "disagree": 0, "too_close_to_tell": 1}, "mean_difference": -0.925, "mean_absolute_difference_as_percent_of_the_mean_size": 4.6, "mean_absolute_difference_in_changes_between_members_as_percent_of_their_mean_size": 4.0}, "HSE06 against r²SCAN+rVV10": {"on_each_member's_sign": {"agree": 4, "disagree": 0}, "on_each_pair's_order": {"agree": 5, "disagree": 0, "too_close_to_tell": 1}, "mean_difference": -21.5, "mean_absolute_difference_as_percent_of_the_mean_size": 107.9, "mean_absolute_difference_in_changes_between_members_as_percent_of_their_mean_size": 13.0}}}, {"quantity": "the tetragonal (P4₂/nmc) phase's energy over that of the polar phase in the film's named orientation, in meV per formula unit", "methods_and_checks": ["DFT, from structures that the learned potential PET-MAD proposed. Each semilocal functional has its own relaxations, and any other method is a single point on those of r²SCAN+rVV10. A film is a bulk cell, strained from its own composition's stress-free polar phase. This phase takes its lowest orientation on that plane in r²SCAN+rVV10, while the polar one that it's set against isn't turned. The other methods mostly keep that orientation, which needn't be their lowest. The nearest checks against measurements follow, for r²SCAN+rVV10. The tetragonal phase's energy over the monoclinic's at 0 K, against the heats of that change in hot HfO2 and ZrO2: 28% too high on 2 values (mark 30%); the change is 98% off. This missed our marks. Whether the dopants with which one lab found a high remanent polarisation (Y, La, Sr, Ba, Nd, Sm and Er) favour polar over monoclinic HfO2, at 6.25%, more than those with a low one (Al, Ga, In, Mg, Co and Ni): 42 of 42 pairs go the right way. This met our marks. The order within either group wasn't tested. Which way HfO2's phases move with more Y, Sr, Ba, Mg or Ce, against experiment: 5 of 6 go the right way. This met our marks. The wrong one is Mg's."], "members": [{"member": "Sr", "note": "Its own record lists a doubt. Of the Hf and Zr that could have eight bonds in the tetragonal cell, fewer keep them in r²SCAN (52%) than in r²SCAN+rVV10 (96%). So that cell has distorted there, and part of the difference between the functionals is one of structure.", "r²SCAN+rVV10": 13.0, "PBEsol": 10.4, "LDA": -2.4, "HSE06": 7.9}, {"member": "Mg", "r²SCAN+rVV10": 4.0, "r²SCAN": 8.6, "PBEsol": 2.6, "LDA": -12.5, "HSE06": 1.3}, {"member": "Ca", "r²SCAN+rVV10": 4.1, "r²SCAN": 8.5, "PBEsol": 3.0, "LDA": -12.7, "HSE06": 1.6}, {"member": "Ba", "note": "Its own record lists a doubt. The cell that is listed as tetragonal is so only on average. It has distorted with the cell's own period, and only 44% of the Hf and Zr that could have eight bonds keep them. An undistorted tetragonal phase would lie higher.", "r²SCAN+rVV10": 20.5, "r²SCAN": 18.5, "PBEsol": 13.4, "LDA": 9.1, "HSE06": 9.4}]}, {"quantity": "the best-oriented polar phase's energy over that of the polar phase in the film's named orientation, in meV per formula unit", "methods_and_checks": ["DFT, from structures that the learned potential PET-MAD proposed. Each semilocal functional has its own relaxations, and any other method is a single point on those of r²SCAN+rVV10. A film is a bulk cell, strained from its own composition's stress-free polar phase. This phase takes its lowest orientation on that plane in r²SCAN+rVV10, while the polar one that it's set against isn't turned. The other methods mostly keep that orientation, which needn't be their lowest. The nearest checks against measurements follow, for r²SCAN+rVV10. The tetragonal phase's energy over the monoclinic's at 0 K, against the heats of that change in hot HfO2 and ZrO2: 28% too high on 2 values (mark 30%); the change is 98% off. This missed our marks. Whether the dopants with which one lab found a high remanent polarisation (Y, La, Sr, Ba, Nd, Sm and Er) favour polar over monoclinic HfO2, at 6.25%, more than those with a low one (Al, Ga, In, Mg, Co and Ni): 42 of 42 pairs go the right way. This met our marks. The order within either group wasn't tested. Which way HfO2's phases move with more Y, Sr, Ba, Mg or Ce, against experiment: 5 of 6 go the right way. This met our marks. The wrong one is Mg's."], "members": [{"member": "Sr", "r²SCAN+rVV10": -61.8, "r²SCAN": -59.6, "PBEsol": -58.9, "LDA": -61.8, "HSE06": -63.6}, {"member": "Mg", "r²SCAN+rVV10": -61.9, "r²SCAN": -59.4, "PBEsol": -58.8, "LDA": -61.8, "HSE06": -63.6}, {"member": "Ca", "r²SCAN+rVV10": -62.6, "r²SCAN": -60.2, "PBEsol": -59.3, "LDA": -62.3, "HSE06": -63.9}, {"member": "Ba", "r²SCAN+rVV10": -61.2, "r²SCAN": -58.9, "PBEsol": -58.4, "LDA": -61.5, "HSE06": -63.2}], "agreement": {"margin": 2.0, "all methods": {"on_each_member's_sign": {"agree": 4, "disagree": 0}, "on_each_pair's_order": {"agree": 0, "disagree": 0, "too_close_to_tell": 6}}, "r²SCAN against r²SCAN+rVV10": {"on_each_member's_sign": {"agree": 4, "disagree": 0}, "on_each_pair's_order": {"agree": 0, "disagree": 0, "too_close_to_tell": 6}, "mean_difference": 2.35, "mean_absolute_difference_as_percent_of_the_mean_size": 3.8, "mean_absolute_difference_in_changes_between_members_as_percent_of_their_mean_size": null}, "PBEsol against r²SCAN+rVV10": {"on_each_member's_sign": {"agree": 4, "disagree": 0}, "on_each_pair's_order": {"agree": 0, "disagree": 0, "too_close_to_tell": 6}, "mean_difference": 3.03, "mean_absolute_difference_as_percent_of_the_mean_size": 4.9, "mean_absolute_difference_in_changes_between_members_as_percent_of_their_mean_size": null}, "LDA against r²SCAN+rVV10": {"on_each_member's_sign": {"agree": 4, "disagree": 0}, "on_each_pair's_order": {"agree": 0, "disagree": 0, "too_close_to_tell": 6}, "mean_difference": 0.025, "mean_absolute_difference_as_percent_of_the_mean_size": 0.3, "mean_absolute_difference_in_changes_between_members_as_percent_of_their_mean_size": null}, "HSE06 against r²SCAN+rVV10": {"on_each_member's_sign": {"agree": 4, "disagree": 0}, "on_each_pair's_order": {"agree": 0, "disagree": 0, "too_close_to_tell": 6}, "mean_difference": -1.7, "mean_absolute_difference_as_percent_of_the_mean_size": 2.7, "mean_absolute_difference_in_changes_between_members_as_percent_of_their_mean_size": null}}}, {"quantity": "the polar phase's gap, in eV", "methods_and_checks": ["DFT, from structures that the learned potential PET-MAD proposed. Each semilocal functional has its own relaxations, and any other method is a single point on those of r²SCAN+rVV10. A film is a bulk cell, strained from its own composition's stress-free polar phase. The gap counts a defect's level. The nearest checks against measurements follow. The HSE06 gap, against a film of Hf0.5Zr0.5O2: 6% too high on 1 value (mark 10%). This met our marks."], "members": [{"member": "Sr", "r²SCAN+rVV10": 4.21, "r²SCAN": 4.24, "PBEsol": 3.7, "LDA": 3.67, "HSE06": 5.33}, {"member": "Mg", "r²SCAN+rVV10": 4.17, "r²SCAN": 4.23, "PBEsol": 3.71, "LDA": 3.68, "HSE06": 5.32}, {"member": "Ca", "r²SCAN+rVV10": 4.04, "r²SCAN": 4.11, "PBEsol": 3.61, "LDA": 3.57, "HSE06": 5.18}, {"member": "Ba", "r²SCAN+rVV10": 4.36, "r²SCAN": 4.38, "PBEsol": 3.83, "LDA": 3.81, "HSE06": 5.47}], "agreement": {"margin": 0.03, "all methods": {"on_each_member's_sign": {"agree": 4, "disagree": 0}, "on_each_pair's_order": {"agree": 5, "disagree": 0, "too_close_to_tell": 1}}, "r²SCAN against r²SCAN+rVV10": {"on_each_member's_sign": {"agree": 4, "disagree": 0}, "on_each_pair's_order": {"agree": 5, "disagree": 0, "too_close_to_tell": 1}, "mean_difference": 0.045, "mean_absolute_difference_as_percent_of_the_mean_size": 1.1, "mean_absolute_difference_in_changes_between_members_as_percent_of_their_mean_size": 18.0}, "PBEsol against r²SCAN+rVV10": {"on_each_member's_sign": {"agree": 4, "disagree": 0}, "on_each_pair's_order": {"agree": 5, "disagree": 0, "too_close_to_tell": 1}, "mean_difference": -0.483, "mean_absolute_difference_as_percent_of_the_mean_size": 11.5, "mean_absolute_difference_in_changes_between_members_as_percent_of_their_mean_size": 35.0}, "LDA against r²SCAN+rVV10": {"on_each_member's_sign": {"agree": 4, "disagree": 0}, "on_each_pair's_order": {"agree": 5, "disagree": 0, "too_close_to_tell": 1}, "mean_difference": -0.513, "mean_absolute_difference_as_percent_of_the_mean_size": 12.2, "mean_absolute_difference_in_changes_between_members_as_percent_of_their_mean_size": 29.0}, "HSE06 against r²SCAN+rVV10": {"on_each_member's_sign": {"agree": 4, "disagree": 0}, "on_each_pair's_order": {"agree": 5, "disagree": 0, "too_close_to_tell": 1}, "mean_difference": 1.13, "mean_absolute_difference_as_percent_of_the_mean_size": 26.9, "mean_absolute_difference_in_changes_between_members_as_percent_of_their_mean_size": 14.0}}}, {"quantity": "the barrier to uniform reversal by the tetragonal structure, in meV per formula unit", "methods_and_checks": ["DFT, from structures that the learned potential PET-MAD proposed. Each semilocal functional has its own relaxations, and any other method is a single point on those of r²SCAN+rVV10. A film is a bulk cell, strained from its own composition's stress-free polar phase. A barrier is its top over the starting state, so it leaves out the larger climb from any lower structure on the way. Barriers have no measured values. The nearest checks against measurements follow, for r²SCAN+rVV10. The steepest slope of a uniform reversal's energy against its polarisation, on the route where it's least, against the coercive fields along c of (111) HfO2 films with Ce, Y or Zr: 7.7 times as large on 5 values (mark 50%). This missed our marks. Films switch by nuclei and moving walls."], "members": [{"member": "Sr", "note": "Its own record lists a doubt. In LDA, the reversed state of the route by the tetragonal structure distorted past our own limits for counting it as that phase, or changed its variant.", "r²SCAN+rVV10": 59.3, "r²SCAN": 59.0, "PBEsol": 53.0, "HSE06": 52.2}, {"member": "Mg", "r²SCAN+rVV10": 53.5, "r²SCAN": 54.1, "PBEsol": 48.4, "LDA": 42.6, "HSE06": 48.4}, {"member": "Ca", "r²SCAN+rVV10": 53.3, "r²SCAN": 53.6, "PBEsol": 48.8, "LDA": 42.5, "HSE06": 48.4}, {"member": "Ba", "note": "No value, as the reversed state distorted past our own limits for counting it as that phase, or changed its variant."}], "agreement": {"margin": 2.0, "all methods": {"on_each_member's_sign": {"agree": 3, "disagree": 0}, "on_each_pair's_order": {"agree": 2, "disagree": 0, "too_close_to_tell": 1}}, "r²SCAN against r²SCAN+rVV10": {"on_each_member's_sign": {"agree": 3, "disagree": 0}, "on_each_pair's_order": {"agree": 2, "disagree": 0, "too_close_to_tell": 1}, "mean_difference": 0.2, "mean_absolute_difference_as_percent_of_the_mean_size": 0.7, "mean_absolute_difference_in_changes_between_members_as_percent_of_their_mean_size": 15.0}, "PBEsol against r²SCAN+rVV10": {"on_each_member's_sign": {"agree": 3, "disagree": 0}, "on_each_pair's_order": {"agree": 2, "disagree": 0, "too_close_to_tell": 1}, "mean_difference": -5.3, "mean_absolute_difference_as_percent_of_the_mean_size": 9.6, "mean_absolute_difference_in_changes_between_members_as_percent_of_their_mean_size": 30.0}, "HSE06 against r²SCAN+rVV10": {"on_each_member's_sign": {"agree": 3, "disagree": 0}, "on_each_pair's_order": {"agree": 2, "disagree": 0, "too_close_to_tell": 1}, "mean_difference": -5.7, "mean_absolute_difference_as_percent_of_the_mean_size": 10.3, "mean_absolute_difference_in_changes_between_members_as_percent_of_their_mean_size": 36.7}, "LDA against r²SCAN+rVV10": {"on_each_member's_sign": {"agree": 2, "disagree": 0}, "on_each_pair's_order": {"agree": 0, "disagree": 0, "too_close_to_tell": 1}, "mean_difference": -10.8, "mean_absolute_difference_as_percent_of_the_mean_size": 20.3, "mean_absolute_difference_in_changes_between_members_as_percent_of_their_mean_size": null}}}, {"quantity": "the barrier to uniform reversal across the cation planes, in meV per formula unit", "methods_and_checks": ["DFT, from structures that the learned potential PET-MAD proposed. Each semilocal functional has its own relaxations, and any other method is a single point on those of r²SCAN+rVV10. A film is a bulk cell, strained from its own composition's stress-free polar phase. A barrier is its top over the starting state, so it leaves out the larger climb from any lower structure on the way. Barriers have no measured values. The nearest checks against measurements follow, for r²SCAN+rVV10. The steepest slope of a uniform reversal's energy against its polarisation, on the route where it's least, against the coercive fields along c of (111) HfO2 films with Ce, Y or Zr: 7.7 times as large on 5 values (mark 50%). This missed our marks. Films switch by nuclei and moving walls."], "members": [{"member": "Sr", "r²SCAN+rVV10": 111.4, "r²SCAN": 119.1, "PBEsol": 112.3, "LDA": 114.7, "HSE06": 130.9}, {"member": "Mg", "r²SCAN+rVV10": 104.7, "r²SCAN": 115.1, "PBEsol": 101.9, "LDA": 101.0, "HSE06": 120.5}, {"member": "Ca", "r²SCAN+rVV10": 114.6, "r²SCAN": 122.6, "PBEsol": 115.6, "LDA": 117.9, "HSE06": 135.5}, {"member": "Ba", "r²SCAN+rVV10": 105.4, "r²SCAN": 113.1, "PBEsol": 105.3, "LDA": 106.6, "HSE06": 122.5}], "agreement": {"margin": 2.0, "all methods": {"on_each_member's_sign": {"agree": 4, "disagree": 0}, "on_each_pair's_order": {"agree": 5, "disagree": 0, "too_close_to_tell": 1}}, "r²SCAN against r²SCAN+rVV10": {"on_each_member's_sign": {"agree": 4, "disagree": 0}, "on_each_pair's_order": {"agree": 5, "disagree": 0, "too_close_to_tell": 1}, "mean_difference": 8.45, "mean_absolute_difference_as_percent_of_the_mean_size": 7.8, "mean_absolute_difference_in_changes_between_members_as_percent_of_their_mean_size": 23.5}, "PBEsol against r²SCAN+rVV10": {"on_each_member's_sign": {"agree": 4, "disagree": 0}, "on_each_pair's_order": {"agree": 5, "disagree": 0, "too_close_to_tell": 1}, "mean_difference": -0.25, "mean_absolute_difference_as_percent_of_the_mean_size": 1.1, "mean_absolute_difference_in_changes_between_members_as_percent_of_their_mean_size": 34.7}, "LDA against r²SCAN+rVV10": {"on_each_member's_sign": {"agree": 4, "disagree": 0}, "on_each_pair's_order": {"agree": 5, "disagree": 0, "too_close_to_tell": 1}, "mean_difference": 1.02, "mean_absolute_difference_as_percent_of_the_mean_size": 2.6, "mean_absolute_difference_in_changes_between_members_as_percent_of_their_mean_size": 64.7}, "HSE06 against r²SCAN+rVV10": {"on_each_member's_sign": {"agree": 4, "disagree": 0}, "on_each_pair's_order": {"agree": 5, "disagree": 0, "too_close_to_tell": 1}, "mean_difference": 18.3, "mean_absolute_difference_as_percent_of_the_mean_size": 16.8, "mean_absolute_difference_in_changes_between_members_as_percent_of_their_mean_size": 49.6}}}, {"quantity": "the barrier on the lowest free path found, in meV per formula unit", "methods_and_checks": ["DFT, from structures that the learned potential PET-MAD proposed. Each semilocal functional has its own relaxations, and any other method is a single point on those of r²SCAN+rVV10. A film is a bulk cell, strained from its own composition's stress-free polar phase. A barrier is its top over the starting state, so it leaves out the larger climb from any lower structure on the way. On a free path the rows of atoms needn't reverse in step, so its barrier depends on the cell's size. The main method is r²SCAN+rVV10. The other methods have only the saddle that is highest in the main one. Barriers have no measured values. The nearest checks against measurements follow, for r²SCAN+rVV10. The steepest slope of a uniform reversal's energy against its polarisation, on the route where it's least, against the coercive fields along c of (111) HfO2 films with Ce, Y or Zr: 7.7 times as large on 5 values (mark 50%). This missed our marks. Films switch by nuclei and moving walls."], "members": [{"member": "Sr", "note": "Its own record lists a doubt. In PET-MAD the free path passes through a structure 37 meV per formula unit below both polar states. The barrier that is given counts from the start, and the climb out of that structure is larger.", "r²SCAN+rVV10": 25.1, "r²SCAN": 25.3, "PBEsol": 23.9, "LDA": 26.4, "HSE06": 27.0}, {"member": "Mg", "note": "Its own record lists a doubt. In PET-MAD the free path passes through a structure 41 meV per formula unit below both polar states. The barrier that is given counts from the start, and the climb out of that structure is larger.", "r²SCAN+rVV10": 26.0, "r²SCAN": 26.5, "PBEsol": 25.3, "LDA": 27.6, "HSE06": 28.9}, {"member": "Ca", "note": "Its own record lists a doubt. In PET-MAD the free path passes through a structure 35 meV per formula unit below both polar states. The barrier that is given counts from the start, and the climb out of that structure is larger.", "r²SCAN+rVV10": 26.1, "r²SCAN": 24.8, "PBEsol": 23.5, "LDA": 28.3, "HSE06": 27.1}, {"member": "Ba", "note": "Not every route had a reversed state to search towards. Its own record lists a doubt. In PET-MAD the free path passes through a structure 37 meV per formula unit below both polar states. The barrier that is given counts from the start, and the climb out of that structure is larger.", "r²SCAN+rVV10": 23.5, "r²SCAN": 24.2, "PBEsol": 23.4, "LDA": 25.4, "HSE06": 27.0}], "agreement": {"margin": 2.0, "all methods": {"on_each_member's_sign": {"agree": 4, "disagree": 0}, "on_each_pair's_order": {"agree": 0, "disagree": 0, "too_close_to_tell": 6}}, "r²SCAN against r²SCAN+rVV10": {"on_each_member's_sign": {"agree": 4, "disagree": 0}, "on_each_pair's_order": {"agree": 1, "disagree": 0, "too_close_to_tell": 5}, "mean_difference": 0.025, "mean_absolute_difference_as_percent_of_the_mean_size": 2.7, "mean_absolute_difference_in_changes_between_members_as_percent_of_their_mean_size": null}, "PBEsol against r²SCAN+rVV10": {"on_each_member's_sign": {"agree": 4, "disagree": 0}, "on_each_pair's_order": {"agree": 0, "disagree": 0, "too_close_to_tell": 6}, "mean_difference": -1.15, "mean_absolute_difference_as_percent_of_the_mean_size": 4.6, "mean_absolute_difference_in_changes_between_members_as_percent_of_their_mean_size": null}, "LDA against r²SCAN+rVV10": {"on_each_member's_sign": {"agree": 4, "disagree": 0}, "on_each_pair's_order": {"agree": 2, "disagree": 0, "too_close_to_tell": 4}, "mean_difference": 1.75, "mean_absolute_difference_as_percent_of_the_mean_size": 7.0, "mean_absolute_difference_in_changes_between_members_as_percent_of_their_mean_size": null}, "HSE06 against r²SCAN+rVV10": {"on_each_member's_sign": {"agree": 4, "disagree": 0}, "on_each_pair's_order": {"agree": 0, "disagree": 0, "too_close_to_tell": 6}, "mean_difference": 2.32, "mean_absolute_difference_as_percent_of_the_mean_size": 9.2, "mean_absolute_difference_in_changes_between_members_as_percent_of_their_mean_size": null}}}, {"quantity": "the polarisation that reverses by the tetragonal structure, in μC/cm²", "methods_and_checks": ["DFT, from structures that the learned potential PET-MAD proposed. Each semilocal functional has its own relaxations, and any other method is a single point on those of r²SCAN+rVV10. A film is a bulk cell, strained from its own composition's stress-free polar phase. The nearest checks against measurements follow, for r²SCAN+rVV10. The polarisation by the tetragonal route, against spontaneous ones inferred from Y-doped HfO2 films: 12% off on 3 values (mark 20%). This met our marks. That polarisation, against √3 times the remanent one of (111) HfO2 films with Ce, Y or Zr: 2.1 times as large on 5 values (mark 20%); the changes are 46% off; 2 of 2 go the right way. This missed our marks. A remanent value counts only the part of a film that is polar and switches."], "members": [{"member": "Sr", "note": "Its own record lists a doubt. In LDA, the reversed state of the route by the tetragonal structure distorted past our own limits for counting it as that phase, or changed its variant.", "r²SCAN+rVV10": 56.1, "r²SCAN": 55.0, "PBEsol": 56.3}, {"member": "Mg", "r²SCAN+rVV10": 58.5, "r²SCAN": 57.4, "PBEsol": 58.8, "LDA": 59.4}, {"member": "Ca", "r²SCAN+rVV10": 57.3, "r²SCAN": 56.3, "PBEsol": 57.7, "LDA": 58.0}, {"member": "Ba", "note": "No value, as the reversed state distorted past our own limits for counting it as that phase, or changed its variant."}], "agreement": {"margin": 0.3, "all methods": {"on_each_member's_sign": {"agree": 3, "disagree": 0}, "on_each_pair's_order": {"agree": 3, "disagree": 0}}, "r²SCAN against r²SCAN+rVV10": {"on_each_member's_sign": {"agree": 3, "disagree": 0}, "on_each_pair's_order": {"agree": 3, "disagree": 0}, "mean_difference": -1.07, "mean_absolute_difference_as_percent_of_the_mean_size": 1.9, "mean_absolute_difference_in_changes_between_members_as_percent_of_their_mean_size": 4.2}, "PBEsol against r²SCAN+rVV10": {"on_each_member's_sign": {"agree": 3, "disagree": 0}, "on_each_pair's_order": {"agree": 3, "disagree": 0}, "mean_difference": 0.3, "mean_absolute_difference_as_percent_of_the_mean_size": 0.5, "mean_absolute_difference_in_changes_between_members_as_percent_of_their_mean_size": 8.3}, "LDA against r²SCAN+rVV10": {"on_each_member's_sign": {"agree": 2, "disagree": 0}, "on_each_pair's_order": {"agree": 1, "disagree": 0}, "mean_difference": 0.8, "mean_absolute_difference_as_percent_of_the_mean_size": 1.4, "mean_absolute_difference_in_changes_between_members_as_percent_of_their_mean_size": 16.7}}}, {"quantity": "the polarisation that reverses across the cation planes, in μC/cm²", "methods_and_checks": ["DFT, from structures that the learned potential PET-MAD proposed. Each semilocal functional has its own relaxations, and any other method is a single point on those of r²SCAN+rVV10. A film is a bulk cell, strained from its own composition's stress-free polar phase. The nearest checks against measurements follow, for r²SCAN+rVV10. The polarisation by the tetragonal route, against spontaneous ones inferred from Y-doped HfO2 films: 12% off on 3 values (mark 20%). This met our marks. That polarisation, against √3 times the remanent one of (111) HfO2 films with Ce, Y or Zr: 2.1 times as large on 5 values (mark 20%); the changes are 46% off; 2 of 2 go the right way. This missed our marks. A remanent value counts only the part of a film that is polar and switches."], "members": [{"member": "Sr", "r²SCAN+rVV10": 62.9, "r²SCAN": 63.8, "PBEsol": 63.4, "LDA": 64.6}, {"member": "Mg", "r²SCAN+rVV10": 64.5, "r²SCAN": 65.0, "PBEsol": 64.7, "LDA": 66.1}, {"member": "Ca", "r²SCAN+rVV10": 64.4, "r²SCAN": 65.0, "PBEsol": 64.6, "LDA": 66.0}, {"member": "Ba", "r²SCAN+rVV10": 61.2, "r²SCAN": 62.3, "PBEsol": 61.8, "LDA": 62.8}], "agreement": {"margin": 0.3, "all methods": {"on_each_member's_sign": {"agree": 4, "disagree": 0}, "on_each_pair's_order": {"agree": 5, "disagree": 0, "too_close_to_tell": 1}}, "r²SCAN against r²SCAN+rVV10": {"on_each_member's_sign": {"agree": 4, "disagree": 0}, "on_each_pair's_order": {"agree": 5, "disagree": 0, "too_close_to_tell": 1}, "mean_difference": 0.775, "mean_absolute_difference_as_percent_of_the_mean_size": 1.2, "mean_absolute_difference_in_changes_between_members_as_percent_of_their_mean_size": 18.4}, "PBEsol against r²SCAN+rVV10": {"on_each_member's_sign": {"agree": 4, "disagree": 0}, "on_each_pair's_order": {"agree": 5, "disagree": 0, "too_close_to_tell": 1}, "mean_difference": 0.375, "mean_absolute_difference_as_percent_of_the_mean_size": 0.6}, "LDA against r²SCAN+rVV10": {"on_each_member's_sign": {"agree": 4, "disagree": 0}, "on_each_pair's_order": {"agree": 5, "disagree": 0, "too_close_to_tell": 1}, "mean_difference": 1.62, "mean_absolute_difference_as_percent_of_the_mean_size": 2.6, "mean_absolute_difference_in_changes_between_members_as_percent_of_their_mean_size": 2.6}}}]}